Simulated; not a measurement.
{"material": "amorphous Ga₂Hf₂O₇ on InGaAs₂", "family": "amorphous insulators on silicon, germanium and other cubic channels", "design": {"channel": "InGaAs2", "host": "Ga", "guest": "Hf", "share": 0.5, "nitrogen": 0}, "what": "one cell of amorphous Ga₂Hf₂O₇", "formula": "Ga20Hf20O70", "method": "Quenched from the melt with the learned potential PET-MAD, which also gave the vibrations, and relaxed with its cell in r²SCAN (our DFT code). The gap with vibrations is from one snapshot, so its difference from the gap at rest is noisy. A gap is at Γ. It passes over one filled level for every 20 anions, and up to as many empty ones that are spread over fewer than ten atoms. The optical permittivity is from r²SCAN in VASP.", "check_against_measurements": {"summary": "This method failed its check, against internal photoemission from one group on 12 channels and photoemission from seven groups on silicon. Between channels, a change in the insulator's conduction edge over the channel's valence edge was 0.68 eV off (root mean square), where 0.5 was allowed and predicting no change gives 0.70. A change of insulator was 0.69 eV off for electrons, against 0.64, and 0.87 for holes, against 0.92. Without silica, both were about twice as far off as predicting no change. Against internal photoemission, the conduction edges of insulators other than silica lay 0.5 eV too low on silicon, on average, and 0.5 eV too high on germanium. Barriers for holes were 0.7 eV too high on average, and Al₂O₃'s and HfO₂'s on silicon 0.9 to 2.3 eV too high. Nine of the alloy channels weren't compared, SiGe among them. The channel's gap, which the barrier for electrons subtracts, is unchecked, as are the density, the permittivity and the bonds.", "properties": {}}, "caveats": ["By our own rule, a cell is partly crystallised if its cations' strongest Bragg peak is over half a perfect crystal's. Glassy ones have 0.15 to 0.4 of it, and some lie between.", "The hybrid's gaps of these glasses can miss those of real films by about 2 eV either way. Silica's is 9.9 eV against a measured 8.9 (Afanas'ev and Stesmans, 2000)."], "quench_ps": 15.3, "partly_crystallised": false, "density_g_cm3": 7.116, "optical_permittivity_zz": 3.751, "gap_ev": {"r2scan": 4.0, "hse06": 5.095, "dielectric_dependent_pbe0": 6.001, "dielectric_dependent_pbe0_with_vibrations": 5.839}, "cations": {"Ga": {"anions_around": 4.55, "median_bond_angstrom": 1.882}, "Hf": {"anions_around": 6.4, "median_bond_angstrom": 2.108}}, "largest_force_left_ev_angstrom": 0.041, "structure_from_learned_potential": {"lattice_angstrom": [[11.253, 0.0, 0.0], [0.0, 11.253, 0.0], [0.0, 0.0, 11.253]], "sites_fractional": [["Ga", 0.6827, 0.1271, 0.8673], ["O", 0.4868, 0.7454, 0.0314], ["O", 0.5137, 0.0143, 0.3334], ["Hf", 0.781, 0.7346, 0.1852], ["O", 0.4759, 0.5111, 0.9626], ["Hf", 0.2476, 0.721, 0.5794], ["O", 0.8775, 0.6413, 0.4695], ["O", 0.9356, 0.4224, 0.5868], ["Hf", 0.85, 0.4827, 0.0747], ["O", 0.2532, 0.6537, 0.0254], ["O", 0.8617, 0.3722, 0.925], ["O", 0.2106, 0.0075, 0.0931], ["O", 0.0576, 0.05, 0.8089], ["Hf", 0.8403, 0.477, 0.7708], ["O", 0.3566, 0.6469, 0.7538], ["Ga", 0.7806, 0.7316, 0.8694], ["O", 0.476, 0.5492, 0.2291], ["Hf", 0.1652, 0.1704, 0.7593], ["O", 0.1737, 0.848, 0.8925], ["O", 0.3889, 0.8473, 0.6539], ["Hf", 0.2942, 0.8339, 0.0465], ["O", 0.5612, 0.9872, 0.5901], ["O", 0.4542, 0.3863, 0.7297], ["Hf", 0.4186, 0.3406, 0.9039], ["O", 0.132, 0.8095, 0.142], ["Ga", 0.5988, 0.2987, 0.7042], ["O", 0.6996, 0.5712, 0.1287], ["Ga", 0.2792, 0.9099, 0.7789], ["O", 0.2604, 0.4256, 0.2745], ["Hf", 0.6454, 0.8989, 0.3854], ["O", 0.3028, 0.0176, 0.463], ["O", 0.1782, 0.8002, 0.4329], ["Hf", 0.2512, 0.1804, 0.0679], ["Ga", 0.5763, 0.3517, 0.4346], ["Hf", 0.7875, 0.9907, 0.076], ["O", 0.9159, 0.054, 0.2041], ["Ga", 0.4009, 0.0069, 0.587], ["Ga", 0.2757, 0.4829, 0.4303], ["O", 0.5102, 0.8024, 0.4557], ["O", 0.099, 0.5889, 0.2868], ["O", 0.6542, 0.5043, 0.4274], ["O", 0.9577, 0.933, 0.0275], ["Ga", 0.339, 0.5904, 0.9018], ["O", 0.9679, 0.8729, 0.4979], ["O", 0.0875, 0.1319, 0.5737], ["Hf", 0.0684, 0.3823, 0.2639], ["Ga", 0.0455, 0.286, 0.5315], ["O", 0.7193, 0.9061, 0.2195], ["O", 0.0692, 0.66, 0.5906], ["O", 0.1343, 0.9981, 0.3149], ["Ga", 0.4072, 0.3993, 0.2162], ["Ga", 0.9293, 0.2388, 0.9953], ["O", 0.1706, 0.8767, 0.648], ["Ga", 0.4151, 0.5176, 0.6455], ["O", 0.9304, 0.7908, 0.2657], ["O", 0.3078, 0.0657, 0.7097], ["Ga", 0.0884, 0.4955, 0.6457], ["O", 0.748, 0.0602, 0.4246], ["O", 0.5746, 0.2506, 0.8693], ["O", 0.9052, 0.8228, 0.7938], ["O", 0.3365, 0.6423, 0.435], ["Hf", 0.8281, 0.1823, 0.295], ["Hf", 0.0948, 0.6416, 0.1216], ["O", 0.1377, 0.2453, 0.1783], ["O", 0.027, 0.5098, 0.8019], ["O", 0.9697, 0.2672, 0.3787], ["O", 0.5108, 0.2951, 0.2927], ["O", 0.6312, 0.7928, 0.8073], ["Hf", 0.8271, 0.4649, 0.4357], ["Ga", 0.0523, 0.9559, 0.1718], ["O", 0.6323, 0.0028, 0.9617], ["O", 0.712, 0.4062, 0.6819], ["O", 0.4365, 0.445, 0.4759], ["O", 0.1256, 0.4057, 0.4438], ["O", 0.56, 0.2346, 0.5529], ["Hf", 0.0237, 0.7178, 0.3929], ["O", 0.74, 0.3029, 0.4002], ["Ga", 0.5417, 0.6002, 0.086], ["Ga", 0.1045, 0.4178, 0.9137], ["O", 0.0559, 0.4643, 0.0692], ["Ga", 0.0207, 0.9094, 0.8779], ["O", 0.0834, 0.2525, 0.9336], ["Ga", 0.541, 0.1433, 0.2335], ["O", 0.2621, 0.4434, 0.8853], ["O", 0.299, 0.2043, 0.8921], ["O", 0.8245, 0.1245, 0.9515], ["O", 0.3798, 0.3191, 0.0779], ["Hf", 0.8821, 0.7634, 0.6142], ["O", 0.7261, 0.8309, 0.5551], ["O", 0.2492, 0.5257, 0.6011], ["Hf", 0.566, 0.7916, 0.6366], ["O", 0.9214, 0.6478, 0.0861], ["O", 0.6584, 0.7203, 0.3171], ["O", 0.3882, 0.1163, 0.174], ["O", 0.7501, 0.8096, 0.019], ["Hf", 0.1193, 0.9713, 0.4979], ["O", 0.5328, 0.6244, 0.5946], ["O", 0.8941, 0.4811, 0.2727], ["Ga", 0.5508, 0.862, 0.9346], ["O", 0.7148, 0.1521, 0.7101], ["O", 0.7998, 0.6385, 0.7066], ["Ga", 0.6701, 0.1091, 0.5594], ["O", 0.3621, 0.8446, 0.2094], ["O", 0.6925, 0.1405, 0.175], ["O", 0.1248, 0.3273, 0.6821], ["Hf", 0.5185, 0.627, 0.4014], ["O", 0.787, 0.5735, 0.9164], ["O", 0.8934, 0.2994, 0.1465], ["Hf", 0.3201, 0.9897, 0.2837], ["O", 0.3926, 0.9102, 0.9067]]}, "structure_after_r2scan": {"lattice_angstrom": [[10.952, 0.094, -0.153], [0.094, 11.663, 0.109], [-0.153, 0.109, 11.119]], "sites_fractional": [["Ga", 0.6782, 0.1266, 0.8652], ["O", 0.4872, 0.741, 0.0323], ["O", 0.5113, 0.0227, 0.3405], ["Hf", 0.7806, 0.7411, 0.186], ["O", 0.4776, 0.5064, 0.9621], ["Hf", 0.2456, 0.719, 0.5897], ["O", 0.8746, 0.6524, 0.4496], ["O", 0.9291, 0.451, 0.5861], ["Hf", 0.856, 0.4909, 0.0801], ["O", 0.2618, 0.645, 0.0295], ["O", 0.8544, 0.3837, 0.9271], ["O", 0.21, 0.9953, 0.0991], ["O", 0.0719, 0.0456, 0.8258], ["Hf", 0.836, 0.4901, 0.7694], ["O", 0.3418, 0.6369, 0.7452], ["Ga", 0.7825, 0.7388, 0.8713], ["O", 0.471, 0.5464, 0.2256], ["Hf", 0.1659, 0.1646, 0.7582], ["O", 0.1766, 0.8378, 0.899], ["O", 0.3954, 0.8424, 0.6627], ["Hf", 0.2983, 0.8213, 0.0544], ["O", 0.5679, 0.9858, 0.5913], ["O", 0.448, 0.3873, 0.7234], ["Hf", 0.4179, 0.341, 0.9019], ["O", 0.1374, 0.7876, 0.154], ["Ga", 0.598, 0.3005, 0.701], ["O", 0.7037, 0.5783, 0.1316], ["Ga", 0.2814, 0.9074, 0.7869], ["O", 0.2412, 0.4587, 0.2353], ["Hf", 0.6425, 0.9008, 0.3871], ["O", 0.3029, 0.0133, 0.4649], ["O", 0.1814, 0.8067, 0.4414], ["Hf", 0.2518, 0.1638, 0.0579], ["Ga", 0.576, 0.3598, 0.4263], ["Hf", 0.7853, 0.9972, 0.0816], ["O", 0.9132, 0.0593, 0.2032], ["Ga", 0.4035, 0.9958, 0.5931], ["Ga", 0.2551, 0.5052, 0.4076], ["O", 0.5081, 0.8045, 0.4566], ["O", 0.1112, 0.6006, 0.328], ["O", 0.6508, 0.5098, 0.4233], ["O", 0.954, 0.9281, 0.03], ["Ga", 0.3342, 0.584, 0.8975], ["O", 0.9638, 0.8775, 0.5018], ["O", 0.0975, 0.1229, 0.5805], ["Hf", 0.0667, 0.356, 0.2525], ["Ga", 0.077, 0.2691, 0.5176], ["O", 0.7096, 0.9098, 0.2178], ["O", 0.0616, 0.6702, 0.5995], ["O", 0.1294, 0.9891, 0.3169], ["Ga", 0.3962, 0.4032, 0.2053], ["Ga", 0.9195, 0.2469, 0.9922], ["O", 0.1693, 0.8726, 0.6571], ["Ga", 0.4096, 0.5107, 0.6271], ["O", 0.9291, 0.8214, 0.2596], ["O", 0.3106, 0.0566, 0.7152], ["Ga", 0.0863, 0.4883, 0.6474], ["O", 0.7461, 0.0672, 0.425], ["O", 0.5738, 0.2515, 0.8684], ["O", 0.9075, 0.8242, 0.7949], ["O", 0.3333, 0.6489, 0.4353], ["Hf", 0.8247, 0.1813, 0.2997], ["Hf", 0.1214, 0.6184, 0.1485], ["O", 0.1489, 0.23, 0.1758], ["O", 0.0272, 0.5054, 0.801], ["O", 0.9808, 0.2464, 0.3795], ["O", 0.4996, 0.2983, 0.2892], ["O", 0.6273, 0.7946, 0.8112], ["Hf", 0.8294, 0.4794, 0.431], ["Ga", 0.0452, 0.9382, 0.1783], ["O", 0.6316, 0.0041, 0.9576], ["O", 0.7061, 0.4118, 0.6898], ["O", 0.4288, 0.4533, 0.4603], ["O", 0.1541, 0.3732, 0.42], ["O", 0.5604, 0.2435, 0.5458], ["Hf", 0.0215, 0.7381, 0.3891], ["O", 0.7446, 0.3152, 0.3915], ["Ga", 0.5407, 0.598, 0.0849], ["Ga", 0.1019, 0.4129, 0.9177], ["O", 0.0567, 0.462, 0.0709], ["Ga", 0.0242, 0.9065, 0.8841], ["O", 0.078, 0.2546, 0.9296], ["Ga", 0.5357, 0.1493, 0.2382], ["O", 0.2587, 0.4424, 0.8806], ["O", 0.3022, 0.2056, 0.8847], ["O", 0.8231, 0.129, 0.9543], ["O", 0.373, 0.3117, 0.0746], ["Hf", 0.8914, 0.7611, 0.6181], ["O", 0.7293, 0.8301, 0.5501], ["O", 0.2349, 0.5247, 0.5837], ["Hf", 0.574, 0.7805, 0.6345], ["O", 0.9364, 0.6436, 0.1209], ["O", 0.6524, 0.7266, 0.3121], ["O", 0.3901, 0.1079, 0.167], ["O", 0.7436, 0.8119, 0.0197], ["Hf", 0.1205, 0.9674, 0.5022], ["O", 0.5289, 0.6221, 0.5925], ["O", 0.9103, 0.4705, 0.2745], ["Ga", 0.5565, 0.8616, 0.9429], ["O", 0.7125, 0.1575, 0.7086], ["O", 0.7858, 0.6489, 0.7035], ["Ga", 0.6629, 0.1122, 0.5577], ["O", 0.3737, 0.845, 0.2177], ["O", 0.6868, 0.1453, 0.1746], ["O", 0.1202, 0.3214, 0.6715], ["Hf", 0.5137, 0.6325, 0.3957], ["O", 0.8085, 0.589, 0.9212], ["O", 0.8979, 0.2993, 0.1478], ["Hf", 0.3202, 0.9861, 0.2827], ["O", 0.3932, 0.912, 0.9204]]}, "run_times": ["r²SCAN and HSE06 on the channel's crystal in our DFT code (8 atoms): 279 s on 16 vCPUs (AMD EPYC).", "melt, quench and vibrations of the glass with PET-MAD, 6 runs (110 atoms): 1,076 to 1,685 s each on 4 vCPUs (Intel Xeon).", "r²SCAN relaxation of the glass in our DFT code, 6 runs (110 atoms): 216 to 539 s each on 16 vCPUs (AMD EPYC).", "levels of the glass in our DFT code, once with HSE06 and twice with dielectric-dependent PBE0, 6 runs (110 atoms): 463 to 854 s each on 16 vCPUs (AMD EPYC, Intel Xeon).", "melt and quench of the insulator on the channel with PET-MAD, 10 runs (254 atoms): 666 to 1,337 s each on 16 vCPUs (AMD EPYC, Intel Xeon).", "r²SCAN relaxation of the stack in our DFT code, 10 runs (254 atoms): 360 to 1,750 s each on 16 vCPUs (AMD EPYC, Intel Xeon)."]}